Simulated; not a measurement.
{"formula": "SrBiCoRuO6", "space_group": "Pc", "property": "altermagnetism and spin splitting", "method": {"name": "r²SCAN+U (U = 2.3 eV on Co)", "program": "dft", "known_error": "Its classing of a given order agreed with a second analysis for all 137 antiferromagnets in our tests, and r²SCAN overstated the largest splitting by 40% in the one metal that we set against photoemission (Yang et al., arXiv:2405.12575)."}, "notes": ["The remaining notes are on the crystal's structure and ground state.", "The magnetic orders were compared without spin–orbit coupling, which is strong on Ru, and can change which is lowest.", "r²SCAN+U can choose the wrong magnetic order, or give one to a crystal that really has none."], "caution": "The crystal's structure or ground state is in some doubt; see the notes after the results.", "structure": {"cell": {"a": 5.672, "b": 5.564, "c": 9.691, "beta": 125.78}, "sites": [["Sr", "2a", 0, 0.2363, 0], ["Bi", "2a", 0.484, 0.2022, 0.4968], ["Co", "2a", 0.7478, 0.2644, 0.2493], ["Ru", "2a", 0.2445, 0.2584, 0.7467], ["O", "2a", 0.0314, 0.4689, 0.7906], ["O", "2a", 0.074, 0.0316, 0.2872], ["O", "2a", 0.4375, 0.4849, 0.2229], ["O", "2a", 0.4717, 0.0332, 0.7007], ["O", "2a", 0.559, 0.1964, 0.9913], ["O", "2a", 0.9258, 0.2382, 0.5075]], "relaxed_in": "r²SCAN+U (U = 2.3 eV on Co)", "starting_structure": "a calculated one from the Materials Project"}, "values": {"is_altermagnet": true, "largest_spin_moment_within_a_sphere_μB": 2.59, "wave_type": "d", "mean_splitting_in_the_top_1_eV_of_filled_states_eV": 0.027, "mean_splitting_in_the_bottom_1_eV_of_empty_states_eV": 0.016, "largest_splitting_in_those_filled_states_eV": 0.183, "is_clearly_below_other_sorts_of_order": true, "best_other_order_less_best_altermagnet_meV_per_magnetic_atom": 5.9}, "ground_state": {"method": "r²SCAN+U", "program": "dft", "energy_above_hull_meV_per_atom": 10, "magnetic_order": "antiferromagnetic"}, "notes_on_the_results": {"notes": ["In the calculated order, spins are parallel out to 3.89 Å, and opposed in all of the Co–Ru pairs at 3.91 Å and in all at 3.95 Å. The real crystal's pattern can be another.", "It is an altermagnet, of d-wave type. No translation or inversion takes one spin's atoms to the other's, but a glide reflection does. So the two spins' bands are split, with a sign that changes across two surfaces through Γ. Of the orders that were searched, the best that isn't an altermagnet lies 5.9 meV per Co or Ru atom higher. An order that alternates from cell to cell is no altermagnet. For each of the 7 distinct ways to double the cell, the one that is most like this order was also run, with no atom moved from this order's own relaxed structure. The lowest of those, which alternates across the (1 0 −1) planes, lies 16 meV per Co or Ru atom higher. The energy that is given for the best other order counts the lowest of the doubled cells too.", "The splittings leave out spin–orbit coupling, and are between each band and the same band of the other spin at its k-point. A mean splitting is over a mesh of 1,009 k-points that is skewed to keep off the planes where symmetry allows no splitting. The largest splitting found in the top 1 eV of the filled states is 0.18 eV, between −1.06 and −0.88 eV from the valence top, at a point near k = (0.24, 0.17, −0.28). Bands are paired in order of energy, which understates a splitting where they cross. Here k is in the reciprocal axes of the conventional cell.", "The remaining notes are on the crystal's structure and ground state.", "The crystal's relaxation moved far from the starting structure.", "The crystal has moments on Ru, which has no U, and in our tests on such compounds the gap in r²SCAN+U was typically a third of HSE06's."]}, "run_times": {"this_property": ["r²SCAN+U single point with band energies (20 atoms, 160 k-points, bands at 504 k-points, spin-polarised): 2.1 min on 16 vCPUs (AMD EPYC).", "r²SCAN+U single point, 8 runs (spin-polarised): from 32 s (20 atoms, 96 k-points) to 75 s (40 atoms, 48 k-points) on 16 vCPUs (AMD EPYC), summing to 7.9 min.", "Together these used 2.7 vCPU-hours."]}}